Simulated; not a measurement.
{"series": "SiIOH*, on the clean faces of conductors", "what_changes": "the face", "about": "These values are gathered from the members' own records, and the series may have further members that aren't given here. A pair of members is compared in the methods that have both. The methods disagree on it if two put it in opposite orders, each by more than any stated margin, and it's otherwise too close to tell if one is within that margin. Signs are counted likewise. A percentage is null where the mean size is within the margin. Agreement between methods doesn't show that they're right.", "quantities": [{"quantity": "the energy of H2O(g) + SiH4(g) + HI(g) → SiIOH* + 3 H2(g), in eV", "methods_and_checks": ["Plane-wave PAW DFT. rev-vdW-DF2 made the structures and vibrations, from starts that learned potentials proposed, and r²SCAN+rVV10, optB88-vdW and RPBE are single points on those structures. optB88-vdW is close kin to rev-vdW-DF2, so their agreement shows little, and RPBE has no dispersion, so it binds large fragments too weakly. A star marks what is adsorbed. Each fragment is alone in its cell on a clean face, where a film that grows is crowded and rough. Energies are electronic, with no zero-point energy unless they say so. Against 9 binding energies of H, O and small molecules on Ru, Rh and Ir, derived from measurements, the mean absolute error was 0.33 eV (29% of the mean size) in rev-vdW-DF2, 0.49 (43%) in r²SCAN+rVV10, 0.33 (29%) in optB88-vdW and 0.29 (25%) in RPBE. In rev-vdW-DF2, all of them were too strong. RPBE's error is mostly that of NH₃ and two alkanes, which it binds too weakly or not at all. In rev-vdW-DF2, 7 differences between them of over 0.2 eV (0.61 on average) were 25% off, and 100% had the right sign. So rev-vdW-DF2 missed our pass mark (0.2 eV and 25%, with differences under 50% off and 85% right in sign). Trends between faces are barely tested. No measured case had a halogen, a precursor or a large ligand, or was on Mo or a compound."], "members": [{"member": "CsCl-type RuSi(110)", "rev-vdW-DF2": -2.73, "r²SCAN+rVV10": -2.83, "optB88-vdW": -2.72, "RPBE": -1.84}, {"member": "Mo₃Si(110)", "rev-vdW-DF2": -2.71, "r²SCAN+rVV10": -2.73, "optB88-vdW": -2.7, "RPBE": -1.78}, {"member": "Mo₅Si₃(110)", "rev-vdW-DF2": -2.7, "r²SCAN+rVV10": -2.78, "optB88-vdW": -2.75, "RPBE": -1.79}, {"member": "hexagonal MoSi₂(10-11)", "rev-vdW-DF2": -2.72, "r²SCAN+rVV10": -2.82, "optB88-vdW": -2.63, "RPBE": -1.67}, {"member": "tetragonal MoSi₂(110)", "note": "In DFT 3 of its 6 starts didn't stay whole, and the lowest of those became SiOH* + I*, so this minimum may be a high and short-lived one, whose energy is no guide to how strongly the face binds it.", "rev-vdW-DF2": -2.97, "r²SCAN+rVV10": -2.96, "optB88-vdW": -2.93, "RPBE": -1.93}, {"member": "tetragonal MoSi₂(112)", "rev-vdW-DF2": -2.31, "r²SCAN+rVV10": -2.43, "optB88-vdW": -2.34, "RPBE": -1.43}, {"member": "tetragonal WSi₂(112)", "rev-vdW-DF2": -2.39, "r²SCAN+rVV10": -2.54, "optB88-vdW": -2.41, "RPBE": -1.5}], "agreement": {"margin": 0.05, "all methods but RPBE": {"on_each_member's_sign": {"agree": 7, "disagree": 0}, "on_each_pair's_order": {"agree": 15, "disagree": 1, "too_close_to_tell": 5}}, "all methods": {"on_each_member's_sign": {"agree": 7, "disagree": 0}, "on_each_pair's_order": {"agree": 15, "disagree": 1, "too_close_to_tell": 5}}, "r²SCAN+rVV10 against rev-vdW-DF2": {"on_each_member's_sign": {"agree": 7, "disagree": 0}, "on_each_pair's_order": {"agree": 15, "disagree": 0, "too_close_to_tell": 6}, "mean_difference": -0.08, "mean_absolute_difference_as_percent_of_the_mean_size": 3.1, "mean_absolute_difference_in_changes_between_members_as_percent_of_their_mean_size": 26.1}, "optB88-vdW against rev-vdW-DF2": {"on_each_member's_sign": {"agree": 7, "disagree": 0}, "on_each_pair's_order": {"agree": 15, "disagree": 0, "too_close_to_tell": 6}, "mean_difference": 0.00714, "mean_absolute_difference_as_percent_of_the_mean_size": 1.3, "mean_absolute_difference_in_changes_between_members_as_percent_of_their_mean_size": 22.0}, "RPBE against rev-vdW-DF2": {"on_each_member's_sign": {"agree": 7, "disagree": 0}, "on_each_pair's_order": {"agree": 15, "disagree": 0, "too_close_to_tell": 6}, "mean_difference": 0.941, "mean_absolute_difference_as_percent_of_the_mean_size": 35.6, "mean_absolute_difference_in_changes_between_members_as_percent_of_their_mean_size": 31.7}}}]}